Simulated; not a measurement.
{"material": "amorphous Ti₀.₇Ge₀.₃O₂ on InGaP₂", "family": "amorphous insulators on silicon, germanium and other cubic channels", "design": {"channel": "InGaP2", "host": "Ti", "guest": "Ge", "share": 0.3, "nitrogen": 0}, "what": "one cell of amorphous Ti₀.₇Ge₀.₃O₂", "formula": "Ti25Ge11O72", "method": "Quenched from the melt with the learned potential PET-MAD, which also gave the vibrations, and relaxed with its cell in r²SCAN (our DFT code). The gap with vibrations is from one snapshot, so its difference from the gap at rest is noisy. A gap is at Γ. It passes over one filled level for every 20 anions, and up to as many empty ones that are spread over fewer than ten atoms. The number of empty levels that are passed over is 1 in r²SCAN, 1 in HSE06, and in dielectric-dependent PBE0 1 at rest and 3 in the snapshot. So those four gaps may not all end on the same level. With 1 empty level passed over in each, and the same filled ones, the gaps would be 3.64, 4.89, 6.08 and 5.74 eV. Our DFT code is version 0.2.0, and VASP is version 6.6.1, in our patched build r10. PET-MAD gives forces in two ways, as the gradient of its energy and by a quicker direct prediction, which needn't agree with it. This cell was quenched with the gradient, and the glasses in the method's own check against measurements with the direct forces. The optical permittivity is from r²SCAN in VASP.", "check_against_measurements": {"summary": "This method failed its check, against internal photoemission from one group on 12 channels and photoemission from seven groups on silicon. Between channels, a change in the insulator's conduction edge over the channel's valence edge was 0.68 eV off (root mean square), where 0.5 was allowed and predicting no change gives 0.70. A change of insulator was 0.69 eV off for electrons, against 0.64, and 0.87 for holes, against 0.92. Without silica, both were about twice as far off as predicting no change. Against internal photoemission, the conduction edges of insulators other than silica lay 0.5 eV too low on silicon, on average, and 0.5 eV too high on germanium. Barriers for holes were 0.7 eV too high on average, and Al₂O₃'s and HfO₂'s on silicon 0.9 to 2.3 eV too high. Nine of the alloy channels weren't compared, SiGe among them. The channel's gap, which the barrier for electrons subtracts, is unchecked, as are the density, the permittivity and the bonds.", "properties": {}}, "caveats": ["By our own rule, a cell is partly crystallised if its cations' strongest Bragg peak is over half a perfect crystal's. Glassy ones have 0.15 to 0.4 of it, and some lie between.", "The hybrid's gaps of these glasses can miss those of real films by about 2 eV either way. Silica's is 9.9 eV against a measured 8.9 (Afanas'ev and Stesmans, 2000)."], "quench_ps": 14.4, "partly_crystallised": false, "density_g_cm3": 2.946, "optical_permittivity_zz": 3.426, "gap_ev": {"r2scan": 3.641, "hse06": 4.885, "dielectric_dependent_pbe0": 6.08, "dielectric_dependent_pbe0_with_vibrations": 6.005}, "cations": {"Ge": {"anions_around": 4.091, "median_bond_angstrom": 1.751}, "Ti": {"anions_around": 4.64, "median_bond_angstrom": 1.849}}, "largest_force_left_ev_angstrom": 0.049, "structure_from_learned_potential": {"lattice_angstrom": [[12.127, 0.0, 0.0], [0.0, 12.127, 0.0], [0.0, 0.0, 12.127]], "sites_fractional": [["Ti", 0.6366, 0.2623, 0.1122], ["O", 0.8324, 0.6775, 0.825], ["O", 0.0251, 0.6179, 0.9304], ["Ti", 0.1457, 0.1318, 0.331], ["Ti", 0.3111, 0.2286, 0.5343], ["Ti", 0.5526, 0.3953, 0.4909], ["O", 0.7605, 0.3416, 0.1407], ["Ti", 0.0076, 0.5025, 0.3626], ["Ti", 0.3858, 0.6546, 0.1337], ["O", 0.0083, 0.0719, 0.3224], ["Ge", 0.728, 0.4808, 0.0858], ["O", 0.1668, 0.1919, 0.1974], ["O", 0.3935, 0.8232, 0.8811], ["Ge", 0.3728, 0.2069, 0.9498], ["Ti", 0.3071, 0.7333, 0.5756], ["Ge", 0.6438, 0.1585, 0.7439], ["Ti", 0.7558, 0.7237, 0.7025], ["O", 0.615, 0.6764, 0.7309], ["Ti", 0.2605, 0.3942, 0.755], ["O", 0.551, 0.3197, 0.2224], ["O", 0.4214, 0.518, 0.1749], ["O", 0.0209, 0.6981, 0.4752], ["O", 0.1848, 0.6945, 0.6556], ["Ti", 0.3052, 0.9397, 0.9056], ["O", 0.1145, 0.4096, 0.7144], ["O", 0.5633, 0.4828, 0.6096], ["Ge", 0.0472, 0.6985, 0.6196], ["O", 0.8641, 0.7461, 0.0711], ["O", 0.1072, 0.4804, 0.0897], ["O", 0.6186, 0.804, 0.9186], ["O", 0.3923, 0.3075, 0.843], ["O", 0.8766, 0.1832, 0.4588], ["O", 0.6312, 0.2896, 0.8036], ["O", 0.6903, 0.3377, 0.4767], ["Ti", 0.8778, 0.6429, 0.9618], ["O", 0.6896, 0.1197, 0.1233], ["O", 0.512, 0.7176, 0.0985], ["O", 0.6296, 0.401, 0.0078], ["O", 0.3483, 0.4861, 0.6832], ["Ti", 0.8753, 0.7094, 0.4286], ["O", 0.1954, 0.8182, 0.466], ["O", 0.0584, 0.8267, 0.0488], ["O", 0.3772, 0.0661, 0.9559], ["O", 0.8728, 0.7924, 0.3011], ["Ti", 0.1191, 0.201, 0.0583], ["O", 0.3064, 0.6503, 0.4519], ["O", 0.2353, 0.0139, 0.3546], ["O", 0.1948, 0.2269, 0.4355], ["O", 0.6796, 0.8819, 0.1354], ["Ge", 0.8202, 0.9794, 0.7863], ["O", 0.9019, 0.9434, 0.4857], ["O", 0.1157, 0.005, 0.5681], ["Ge", 0.9823, 0.4119, 0.115], ["O", 0.7174, 0.6112, 0.0083], ["O", 0.0743, 0.0715, 0.0055], ["Ti", 0.1988, 0.7077, 0.3555], ["O", 0.0441, 0.4411, 0.4913], ["O", 0.9765, 0.3999, 0.2571], ["O", 0.5082, 0.5035, 0.8433], ["O", 0.4157, 0.6987, 0.6865], ["O", 0.7182, 0.0705, 0.8326], ["O", 0.5204, 0.4903, 0.3808], ["Ti", 0.8019, 0.272, 0.5506], ["O", 0.2411, 0.2498, 0.9885], ["O", 0.3573, 0.8807, 0.5699], ["O", 0.8928, 0.9628, 0.143], ["O", 0.1247, 0.5842, 0.3159], ["O", 0.3025, 0.7333, 0.2364], ["Ti", 0.1563, 0.5609, 0.9758], ["Ti", 0.4831, 0.5582, 0.7069], ["Ti", 0.5364, 0.3633, 0.8889], ["Ti", 0.2407, 0.9616, 0.494], ["O", 0.4374, 0.301, 0.498], ["O", 0.2314, 0.475, 0.8876], ["Ge", 0.0061, 0.446, 0.6311], ["Ti", 0.1945, 0.7994, 0.1215], ["O", 0.7654, 0.0279, 0.3172], ["Ge", 0.5388, 0.4628, 0.2431], ["O", 0.9959, 0.2879, 0.0472], ["Ge", 0.9868, 0.9533, 0.6036], ["O", 0.269, 0.2664, 0.667], ["O", 0.7917, 0.7072, 0.5538], ["O", 0.2665, 0.907, 0.064], ["Ge", 0.8848, 0.0556, 0.3925], ["O", 0.2554, 0.6682, 0.0418], ["O", 0.8993, 0.9327, 0.8957], ["Ti", 0.4219, 0.0056, 0.663], ["O", 0.3219, 0.0039, 0.7632], ["O", 0.9877, 0.8218, 0.6668], ["O", 0.9732, 0.5843, 0.6668], ["O", 0.8867, 0.366, 0.6354], ["O", 0.5012, 0.2499, 0.0083], ["O", 0.5146, 0.1217, 0.6988], ["O", 0.0986, 0.8015, 0.2463], ["Ti", 0.9466, 0.8266, 0.1755], ["O", 0.1567, 0.913, 0.8634], ["O", 0.8743, 0.5731, 0.3712], ["O", 0.8775, 0.4982, 0.0538], ["Ti", 0.6525, 0.7573, 0.0496], ["Ti", 0.5158, 0.7905, 0.7958], ["Ge", 0.7533, 1.0, 0.1742], ["O", 0.7318, 0.1726, 0.6324], ["O", 0.529, 0.9035, 0.7109], ["O", 0.6573, 0.535, 0.2019], ["O", 0.7562, 0.8708, 0.7171], ["O", 0.3452, 0.0802, 0.5424], ["O", 0.921, 0.0392, 0.6987], ["Ti", 0.0407, 0.9398, 0.9468]]}, "structure_after_r2scan": {"lattice_angstrom": [[11.604, 0.008, -0.301], [0.008, 12.234, -0.036], [-0.301, -0.036, 12.504]], "sites_fractional": [["Ti", 0.6433, 0.2618, 0.108], ["O", 0.8397, 0.6847, 0.8297], ["O", 0.029, 0.6059, 0.9378], ["Ti", 0.1434, 0.1323, 0.3314], ["Ti", 0.3042, 0.2309, 0.5392], ["Ti", 0.5458, 0.403, 0.4849], ["O", 0.7731, 0.3421, 0.1328], ["Ti", 0.0109, 0.5104, 0.3715], ["Ti", 0.396, 0.6527, 0.1339], ["O", 0.0001, 0.0734, 0.328], ["Ge", 0.7357, 0.4816, 0.0863], ["O", 0.1727, 0.1849, 0.2016], ["O", 0.3938, 0.8199, 0.8776], ["Ge", 0.3751, 0.2035, 0.9451], ["Ti", 0.3099, 0.7374, 0.572], ["Ge", 0.6398, 0.166, 0.7486], ["Ti", 0.7656, 0.7224, 0.6978], ["O", 0.6227, 0.6783, 0.7294], ["Ti", 0.2617, 0.3994, 0.7566], ["O", 0.5569, 0.3161, 0.2147], ["O", 0.4235, 0.5132, 0.1656], ["O", 0.0073, 0.6947, 0.4737], ["O", 0.1844, 0.69, 0.6429], ["Ti", 0.3016, 0.9358, 0.8989], ["O", 0.1057, 0.4171, 0.7256], ["O", 0.5636, 0.4925, 0.5999], ["Ge", 0.0388, 0.6957, 0.6131], ["O", 0.8473, 0.7518, 0.0685], ["O", 0.131, 0.4751, 0.0963], ["O", 0.6288, 0.8027, 0.9164], ["O", 0.3883, 0.307, 0.844], ["O", 0.865, 0.1739, 0.4659], ["O", 0.6429, 0.2949, 0.81], ["O", 0.6837, 0.3385, 0.4684], ["Ti", 0.8775, 0.6448, 0.9633], ["O", 0.6991, 0.1213, 0.1193], ["O", 0.5248, 0.7109, 0.0954], ["O", 0.6227, 0.4058, 0.0133], ["O", 0.3446, 0.4905, 0.6816], ["Ti", 0.8571, 0.7031, 0.4225], ["O", 0.1929, 0.8174, 0.4591], ["O", 0.0521, 0.8145, 0.0493], ["O", 0.3758, 0.0632, 0.9459], ["O", 0.868, 0.7838, 0.2953], ["Ti", 0.1231, 0.1975, 0.0645], ["O", 0.3258, 0.6607, 0.4505], ["O", 0.2358, 0.0154, 0.3608], ["O", 0.1848, 0.2281, 0.4369], ["O", 0.673, 0.8867, 0.1286], ["Ge", 0.8177, 0.9765, 0.7851], ["O", 0.8896, 0.9402, 0.4853], ["O", 0.1105, 0.998, 0.569], ["Ge", 0.9987, 0.4159, 0.1267], ["O", 0.7203, 0.6029, 0.0005], ["O", 0.0746, 0.0695, 0.0089], ["Ti", 0.2136, 0.7144, 0.3495], ["O", 0.0504, 0.4517, 0.5005], ["O", 0.9957, 0.4076, 0.2654], ["O", 0.5195, 0.5018, 0.8334], ["O", 0.4178, 0.7017, 0.6862], ["O", 0.7199, 0.0732, 0.8281], ["O", 0.5185, 0.4873, 0.3681], ["Ti", 0.7909, 0.2668, 0.5498], ["O", 0.2474, 0.2475, 0.9979], ["O", 0.3584, 0.8847, 0.5733], ["O", 0.8977, 0.96, 0.151], ["O", 0.1278, 0.5949, 0.3225], ["O", 0.3154, 0.7355, 0.2334], ["Ti", 0.1674, 0.5535, 0.9808], ["Ti", 0.4873, 0.5599, 0.7024], ["Ti", 0.5406, 0.3657, 0.8881], ["Ti", 0.2368, 0.9614, 0.495], ["O", 0.4304, 0.3065, 0.4999], ["O", 0.2451, 0.4766, 0.8894], ["Ge", 0.9999, 0.4497, 0.6307], ["Ti", 0.199, 0.7998, 0.1183], ["O", 0.754, 0.022, 0.3134], ["Ge", 0.5459, 0.4571, 0.2368], ["O", 0.0009, 0.2917, 0.0595], ["Ge", 0.9776, 0.948, 0.6042], ["O", 0.261, 0.2756, 0.6639], ["O", 0.7814, 0.7087, 0.5469], ["O", 0.2642, 0.9066, 0.0568], ["Ge", 0.8755, 0.0514, 0.3957], ["O", 0.2613, 0.6712, 0.0417], ["O", 0.8942, 0.9315, 0.8985], ["Ti", 0.4135, 0.0091, 0.6745], ["O", 0.3023, 0.9976, 0.7599], ["O", 0.9794, 0.8165, 0.6628], ["O", 0.959, 0.5868, 0.6624], ["O", 0.8808, 0.3641, 0.6284], ["O", 0.5129, 0.2417, 0.9979], ["O", 0.4978, 0.1297, 0.7232], ["O", 0.1047, 0.8057, 0.2422], ["Ti", 0.9455, 0.8221, 0.1797], ["O", 0.1451, 0.9049, 0.8643], ["O", 0.8637, 0.5658, 0.3712], ["O", 0.8909, 0.5084, 0.0724], ["Ti", 0.6667, 0.7601, 0.0463], ["Ti", 0.5202, 0.7927, 0.7961], ["Ge", 0.7523, 0.9998, 0.1736], ["O", 0.7086, 0.178, 0.6297], ["O", 0.5297, 0.9099, 0.7205], ["O", 0.6674, 0.5309, 0.201], ["O", 0.7533, 0.8673, 0.7148], ["O", 0.3399, 0.0829, 0.5516], ["O", 0.9176, 0.0334, 0.6988], ["Ti", 0.0399, 0.9349, 0.9565]]}, "run_times": ["r²SCAN and HSE06 on the channel's crystal in our DFT code (8 atoms): 85 s on 16 vCPUs (Intel Xeon).", "melt and quench of the insulator on the channel with PET-MAD, 10 runs (238 atoms): 1,126 to 1,318 s each on 16 vCPUs (AMD EPYC).", "r²SCAN relaxation of the stack in our DFT code, 10 runs (238 atoms): 188 to 605 s each on 16 vCPUs (AMD EPYC, Intel Xeon).", "melt, quench and vibrations of the glass with PET-MAD, on its energy's gradient, 6 runs (108 atoms): 3,731 to 4,130 s each on 4 vCPUs (AMD EPYC).", "r²SCAN relaxation of the glass in our DFT code, 6 runs (108 atoms): 197 to 462 s each on 16 vCPUs (AMD EPYC).", "levels of the glass in our DFT code, once with HSE06 and twice with dielectric-dependent PBE0, 6 runs (108 atoms): 349 to 421 s each on 16 vCPUs (AMD EPYC)."]}